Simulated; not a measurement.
{"title": "Diffusion of O through TiB₂, as an interstitial", "series": ["Light impurities in TiB₂, between the sites", "O in conducting borides, oxides and phosphides, between the sites"], "method": "Plane-wave PAW DFT in VASP 6.6.1, in a neutral periodic cell of the ideal crystal, of fixed size, with no spin–orbit coupling. The supercells have no spin, though PBEsol tested the guest's main structures for a moment. The learned potentials PET-OMat-S 1.0 and PET-MAD-S 1.6 proposed structures and shaped the optimiser's steps, and give none of the values. r²SCAN relaxed them with quicker settings: a coarse 2×2×2 k-mesh, a smearing of 0.2 eV, a cutoff of 400 eV, and softer PAW datasets, some with fewer semicore shells. Those also gave the guest's force constants, by central differences with the host held still. Its final energies are single points at 500 eV, with the recommended or harder datasets, on a 5×5×5 mesh in the coarse mesh's density (Harris's energy), extrapolated from a smearing of 0.1 eV to none. For those each structure was given any symmetry that it had within 0.1 Å, and stretched to those datasets' lattice, which was relaxed at 800 eV. r²SCAN+rVV10, PBEsol and RPBE gave single points at those structures on the coarse mesh, stretched to each one's own lattice (for r²SCAN+rVV10 only to first order, by the pressure), and take r²SCAN's correction for the mesh and its force constants. Each relaxed its own gases and elements.", "search": "Between them the potentials found 12 forms and tried 82 paths. r²SCAN's runs on those that could matter numbered 5 for single points, 1 for relaxations and 2 for searches for saddles. Each new saddle that converged was followed down to its ends. Twenty random cases were searched again, harder and from another seed but with the same potentials. They gave no path that was over 0.02 eV (1%) lower. The guest may push out a host atom that stays near, but the crystal has no other defect. In a real film, grain boundaries are often much faster than the lattice.", "definitions": "A migration barrier is the highest saddle of the lowest path found on which the guest can travel without end in those directions, over its lowest form. Directions are on the conventional cell's three axes. The diffusivity is a lone interstitial's, from harmonic transition-state theory for each hop found, summed over the crystal's network of them. It counts only the guest's own vibrations, and leaves out the host's, tunnelling, recrossing, expansion, melting and changes of phase. The theory fails where a barrier is under a few kT, and an error of 0.1 eV is 0.75 decades at 400 °C. The activation energy and D₀ are those of the tangent to ln D against 1/kT. The permeability is the interstitials' steady flux times a film's thickness, with 1 bar of each named gas on one side and no guest on the other. It assumes a dilute solution, surfaces in equilibrium with the gases, and that no compound of the guest forms, so under a reactive gas it's only a coefficient, to be scaled down to the guest's real activity. A relaxation volume is the defect's swelling of the crystal at a fixed shape: the rise in the cell's pressure times its volume, over the bulk modulus for an even scaling of the perfect crystal. A free crystal's can differ much where the crystal is anisotropic or its atoms shift under pressure, and a small one even in sign. The strain energy is roughly what the even swelling would release, and hasn't been taken off.", "known_errors": "The main method was set against measurements of B, C, N or O in compounds: 1 of its activation energies was off by 8% (0.17 eV too high). That had too few cases for a verdict. Any other quantity here is unchecked. In tests, a still finer mesh moved barriers by up to 0.04 eV (3%) in eight cases, harder datasets at 600 eV by up to 0.01 eV (1%) in six, and a self-consistent density by as much in five. The fine mesh's own correction can be 0.2 eV (about 10%), so the path that the coarse one chose may not be quite the lowest. The cell's size wasn't tested. Relaxation volumes come from the coarse mesh, and were up to 12% off for five interstitials, and probably about 20% for copper's vacancy, though one doubtful test gave 50%. A hop that seemed to lie well under the highest had only one single point, which can miss its top.", "host": {"name": "TiB₂", "structure": "AlB₂ type", "space_group": "P6/mmm (191)", "r²SCAN lattice constants, Å": [3.027, 3.027, 3.228], "r²SCAN bulk modulus, under a uniform stretch with no relaxation, GPa": 262, "supercell": "192 sites, about 12 Å or more from their images", "formation energy, eV per atom": {"r²SCAN": -1.12, "r²SCAN+rVV10": -1.13, "PBEsol": -1.12, "RPBE": -1.03}, "r²SCAN mean Bader charges, e": {"Ti": 1.51, "B": -0.75}}, "traps": "In r²SCAN, the B vacancy binds this guest by 3.23 eV. In r²SCAN, the Ti vacancy binds this guest by 1.98 eV. With vacancies in equilibrium, r²SCAN has at most about 10^-1 of the guests as interstitials at 400 °C. So a measured diffusivity would be that much lower, unless the guest moves faster with vacancies, which wasn't calculated. Such traps lower the effective diffusivity, but not the steady permeation by interstitials.", "values": {"migration barrier within the (0 0 1) plane, eV": {"static": {"r²SCAN": 0.78, "r²SCAN+rVV10": 0.79, "PBEsol": 0.76, "RPBE": 0.74}, "with zero-point energies": {"r²SCAN": 0.75, "r²SCAN+rVV10": 0.75, "PBEsol": 0.73, "RPBE": 0.7}}, "migration barrier in all three dimensions, eV": {"static": {"r²SCAN": 1.04, "r²SCAN+rVV10": 1.09, "PBEsol": 1.11, "RPBE": 1.0}, "with zero-point energies": {"r²SCAN": 1.02, "r²SCAN+rVV10": 1.06, "PBEsol": 1.08, "RPBE": 0.97}}, "agreement": "r²SCAN, r²SCAN+rVV10, PBEsol and RPBE put the lowest static barrier from 0.74 to 0.79 eV, a spread of 6% of r²SCAN's value.", "diffusivity in the fastest direction": {"direction, in r²SCAN at 400 °C": "within the (0 0 1) plane", "log₁₀ D, with D in m²/s": {"100 °C": {"r²SCAN": -17.2, "r²SCAN+rVV10": -17.3, "PBEsol": -16.9, "RPBE": -16.6}, "400 °C": {"r²SCAN": -12.5, "r²SCAN+rVV10": -12.6, "PBEsol": -12.4, "RPBE": -12.2}, "800 °C": {"r²SCAN": -10.4, "r²SCAN+rVV10": -10.4, "PBEsol": -10.3, "RPBE": -10.2}}, "activation energy at 400 °C, eV": {"r²SCAN": 0.78, "r²SCAN+rVV10": 0.78, "PBEsol": 0.75, "RPBE": 0.73}, "log₁₀ D₀ at 400 °C, with D₀ in m²/s": {"r²SCAN": -6.7, "r²SCAN+rVV10": -6.7, "PBEsol": -6.7, "RPBE": -6.7}}, "diffusivity in the slowest direction": {"direction, in r²SCAN at 400 °C": "along [0 0 1]", "log₁₀ D, with D in m²/s": {"100 °C": {"r²SCAN": -19.7, "r²SCAN+rVV10": -20.3, "PBEsol": -20.5, "RPBE": -19.1}, "400 °C": {"r²SCAN": -13.4, "r²SCAN+rVV10": -13.7, "PBEsol": -13.9, "RPBE": -13.1}, "800 °C": {"r²SCAN": -10.5, "r²SCAN+rVV10": -10.7, "PBEsol": -10.8, "RPBE": -10.3}}, "activation energy at 400 °C, eV": {"r²SCAN": 1.04, "r²SCAN+rVV10": 1.08, "PBEsol": 1.11, "RPBE": 0.99}, "log₁₀ D₀ at 400 °C, with D₀ in m²/s": {"r²SCAN": -5.6, "r²SCAN+rVV10": -5.6, "PBEsol": -5.6, "RPBE": -5.6}}, "log₁₀ of the permeability in the fastest direction, in atoms m⁻¹ s⁻¹": {"under O₂": {"100 °C": {"r²SCAN": -26.7, "r²SCAN+rVV10": -25.4, "PBEsol": -25.4, "RPBE": -30.8}, "400 °C": {"r²SCAN": -7.1, "r²SCAN+rVV10": -6.4, "PBEsol": -6.4, "RPBE": -9.4}, "800 °C": {"r²SCAN": 2.0, "r²SCAN+rVV10": 2.5, "PBEsol": 2.5, "RPBE": 0.6}}, "under H₂O and H₂": {"100 °C": {"r²SCAN": -55.0, "r²SCAN+rVV10": -53.7, "PBEsol": -55.8, "RPBE": -57.6}, "400 °C": {"r²SCAN": -21.6, "r²SCAN+rVV10": -20.9, "PBEsol": -22.1, "RPBE": -23.1}, "800 °C": {"r²SCAN": -6.0, "r²SCAN+rVV10": -5.6, "PBEsol": -6.3, "RPBE": -6.9}}}}, "the lowest form, in r²SCAN": {"form": "The guest lies 1.21 Å from the nearest site, which is one of B.", "guest's nearest atoms' distances, Å": {"B": [1.41]}, "guest's Bader charge, e": -1.48, "guest's Bader volume, Å³": 7.7, "quanta of the guest's vibrations, meV": [83, 83, 96], "relaxation volume, Å³": 10.4, "strain energy of the fixed cell, eV": 0.05, "atoms around the guest (x y z from it, Å)": "B 0.00 0.00 1.41; Ti -1.61 -0.93 -0.44; Ti 1.61 -0.93 -0.44; Ti 0.00 1.86 -0.44; B 0.00 0.00 -2.23; B -1.60 0.93 1.39; B 1.60 0.93 1.39; B 0.00 -1.85 1.39; B -1.52 0.88 -2.06; B 1.52 0.88 -2.06; B 0.00 -1.75 -2.06; B 3.04 0.00 1.23; B -3.04 0.00 1.23; B -1.52 2.63 1.23; B 1.52 2.63 1.23; B 1.52 -2.64 1.23; B -1.52 -2.64 1.23; Ti -1.53 -0.88 2.84; Ti 1.53 -0.88 2.84; Ti 0.00 1.77 2.84"}, "the highest saddle for travel within the (0 0 1) plane, in r²SCAN": {"on a hop in which": "the guest moves 1.0 Å", "form": "The guest lies 1.09 Å from the nearest site, which is one of B.", "guest's nearest atoms' distances, Å": {"B": [1.42, 1.61]}, "guest's Bader charge, e": -1.64, "guest's Bader volume, Å³": 8.1, "quanta of the guest's vibrations across the path, meV": [95, 100], "relaxation volume, Å³": 10.5, "strain energy of the fixed cell, eV": 0.05, "atoms around the guest (x y z from it, Å)": "B 0.55 -0.32 -1.27; B -1.09 0.63 -1.00; Ti -1.22 -1.26 0.75; Ti 0.48 1.69 0.75; Ti 1.92 -1.11 0.61; B 2.04 0.65 -1.11; B 0.46 -2.09 -1.11; B 0.42 -0.24 2.40; B -1.10 0.63 2.31; B -2.58 -0.26 -0.97; B -1.06 2.37 -0.97; B 1.93 0.63 2.27; B 0.42 -1.98 2.27; Ti -1.09 -1.14 -2.63; Ti 0.45 1.51 -2.63; Ti -2.62 1.51 0.66; B 1.96 2.38 -0.99; B -1.08 -2.88 -0.99; B 0.44 3.26 -0.98; B -2.60 -2.01 -0.98; B -2.61 -0.25 2.29; B -1.09 2.39 2.29"}, "the highest saddle for travel in all three dimensions, in r²SCAN": {"on a hop in which": "the guest moves 1.46 Å", "form": "The guest lies 0.96 Å from the nearest site, which is one of B.", "guest's nearest atoms' distances, Å": {"B": [1.36, 1.36]}, "guest's Bader charge, e": -1.76, "guest's Bader volume, Å³": 8.3, "quanta of the guest's vibrations across the path, meV": [65, 141], "relaxation volume, Å³": 12.9, "strain energy of the fixed cell, eV": 0.08, "atoms around the guest (x y z from it, Å)": "B 0.91 -1.01 0.00; B -1.33 0.29 0.00; Ti 0.58 1.00 -1.66; Ti 0.58 1.00 1.66; B 2.26 0.04 0.00; B -1.09 1.98 0.00; Ti -0.98 -1.69 -1.65; Ti -0.98 -1.69 1.65; B -2.55 -0.80 0.00; B 0.58 -2.60 0.00; B 2.07 1.81 0.00; B 0.53 2.70 0.00; Ti 2.14 -1.69 -1.66; Ti -2.53 1.01 -1.66; Ti 2.14 -1.69 1.66; Ti -2.53 1.01 1.66; B 0.56 -0.78 3.22; B -0.96 0.10 3.22; B 0.56 -0.78 -3.22; B -0.96 0.10 -3.22"}, "path": {"about": "These hops can be repeated without end, with any steps between forms that differ by under 0.35 Å, which are taken to have no barrier and aren't listed. Energies here are r²SCAN's with the quicker settings, which can be 0.1 eV or more off, over form A, which is the lowest. A form with no energy wasn't fully relaxed in DFT, and its shape may be a learned potential's.", "forms": {"A": {"energy, eV": 0.0, "form": "The guest lies 1.21 Å from the nearest site, which is one of B.", "guest's nearest atoms' distances, Å": {"B": [1.41]}}, "B": {"energy, eV": null, "form": "The guest lies 1.14 Å from the nearest site, which is one of B.", "guest's nearest atoms' distances, Å": {"B": [1.41, 1.41]}}}, "hops": [{"from": "A", "to": "B", "in which": "the guest moves 1.0 Å", "top, eV": 0.76}, {"from": "B", "to": "A", "in which": "the guest moves 1.0 Å", "top, eV": 0.76}]}, "run_times": ["a perfect crystal, relaxed in r²SCAN in VASP, 4 runs (2 to 12 atoms): 85 to 417 s each on 32 vCPUs (AMD EPYC, Intel Xeon).", "a perfect crystal, relaxed in PBEsol in VASP, 3 runs (2 to 12 atoms): 95 to 209 s each on 32 vCPUs (AMD EPYC, Intel Xeon).", "a perfect crystal, relaxed in RPBE in VASP, 3 runs (2 to 12 atoms): 65 to 324 s each on 32 vCPUs (AMD EPYC, Intel Xeon).", "a perfect crystal, relaxed in r²SCAN+rVV10 in VASP, 3 runs (2 to 12 atoms): 88 to 400 s each on 32 vCPUs (AMD EPYC, Intel Xeon).", "a reference gas, relaxed in r²SCAN in VASP, with its vibrations, 3 runs (2 to 3 atoms): 197 to 478 s each on 16 vCPUs (AMD EPYC).", "a reference gas, relaxed in PBEsol in VASP, with its vibrations, 3 runs (2 to 3 atoms): 195 to 297 s each on 16 vCPUs (AMD EPYC, Intel Xeon).", "a reference gas, relaxed in RPBE in VASP, with its vibrations, 3 runs (2 to 3 atoms): 90 to 297 s each on 16 vCPUs (AMD EPYC, Intel Xeon).", "a reference gas, relaxed in r²SCAN+rVV10 in VASP, with its vibrations, 3 runs (2 to 3 atoms): 550 to 1,077 s each on 16 vCPUs (AMD EPYC).", "single points in r²SCAN and r²SCAN+rVV10 in VASP, with Bader charges by critic2, and r²SCAN's levels on the fine mesh, 4 runs (192 to 193 atoms): 3,913 to 6,486 s each on 32 vCPUs (AMD EPYC, Intel Xeon).", "a PBEsol single point in VASP, on the coarse mesh, 4 runs (192 to 193 atoms): 916 to 1,525 s each on 16 vCPUs (AMD EPYC, Intel Xeon).", "a RPBE single point in VASP, on the coarse mesh, 4 runs (192 to 193 atoms): 807 to 1,356 s each on 16 vCPUs (AMD EPYC).", "a search for forms and paths with the learned potential PET-OMat-S 1.0, which only proposes structures (193 atoms): 1,731 s on 8 vCPUs (AMD EPYC).", "a search for forms and paths with the learned potential PET-MAD-S 1.6, which only proposes structures (193 atoms): 2,798 s on 8 vCPUs (AMD EPYC).", "the choice of the next runs, with any further paths from the learned potential PET-OMat-S 1.0, 3 runs: 2 s each on 4 vCPUs (AMD EPYC).", "a r²SCAN single point in VASP, to screen a proposed structure, 5 runs (193 atoms): 765 to 1,281 s each on 16 vCPUs (AMD EPYC).", "a r²SCAN relaxation in VASP, with the guest's force constants (193 atoms): 3,046 s on 32 vCPUs (AMD EPYC).", "a r²SCAN search for a saddle in VASP, with the guest's force constants and a descent to its ends, 2 runs (193 atoms): 3,960 to 7,841 s each on 32 vCPUs (AMD EPYC).", "PBEsol single points in VASP, with and without spin, 2 runs (193 atoms): 1,598 to 2,171 s each on 16 vCPUs (AMD EPYC, Intel Xeon)."]}